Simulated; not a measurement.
{"formula": "Na2ZrF6", "space_group": "P2_1/c", "property": "spin–orbit splittings at the band edges", "method": {"name": "r²SCAN with spin–orbit coupling", "program": "dft", "known_error": "In our tests on 11 semiconductors with no atom heavier than tellurium, r²SCAN's split-off energies were typically 5% under the measured ones (in Carrier and Wei, arXiv:cond-mat/0403409), while its gaps are usually too narrow, and its spin splittings have had only one test against measurement (Sakano et al., arXiv:1205.3005)."}, "notes": ["The bands, and so the gap, were made self-consistent with spin–orbit coupling, with no atom moved.", "The crystal has an inversion, which with time reversal keeps every level twofold, so no band's spins are split.", "Coordinates of k are in the reciprocal axes of the conventional cell.", "The remaining notes are on the crystal's structure and ground state.", "The gap of a halide in r²SCAN is typically 25 to 35% too narrow, by our tests."], "values": {"r²SCAN_gap_without_the_coupling_eV": 7.23, "r²SCAN_gap_with_the_coupling_eV": 7.23, "valence_top_at": "Γ", "conduction_bottom_at": "near k = (0, 0.08, 0)", "valence_spin_splitting_meV": 0, "valence_spin_splitting_coefficient_α_eV_Å": 0, "conduction_spin_splitting_meV": 0, "conduction_spin_splitting_coefficient_α_eV_Å": 0}, "structure": {"cell": {"a": 5.542, "b": 5.359, "c": 15.991, "beta": 94.87}, "sites": [["Na", "4e", 0.1733, -0.0075, 0.0922], ["Na", "4e", 0.2536, 0.5292, 0.2518], ["Zr", "4e", 0.3238, 0.0462, 0.4013], ["F", "4e", 0.0656, 0.2142, 0.3186], ["F", "4e", 0.1091, 0.7417, 0.8631], ["F", "4e", 0.1498, 0.2318, 0.9776], ["F", "4e", 0.3712, 0.6775, 0.0128], ["F", "4e", 0.4308, 0.1876, 0.6468], ["F", "4e", 0.4817, 0.7162, 0.6681]], "relaxed_in": "r²SCAN", "starting_structure": "a measured one from the Crystallography Open Database"}, "ground_state": {"method": "r²SCAN", "program": "dft", "energy_above_hull_meV_per_atom": 1, "magnetic_order": "none"}, "notes_on_the_results": {"notes": ["Without the coupling, neither edge is a threefold level that lies clear of the other bands, so no split-off energy is given."]}, "run_times": {"this_property": ["r²SCAN+SOC single point with band energies (36 atoms, 18 k-points, with a search for the band edges over many further k-points): 31 s on 16 vCPUs (AMD EPYC)."]}}